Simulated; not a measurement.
{"formula": "Y3FeSn3", "space_group": "C2/m", "property": "magnetic ground state among collinear orders", "method": {"name": "r²SCAN", "program": "dft", "known_error": "On metals of V to Ni other than oxides and halides in our tests, it told rightly whether a magnet has a net moment or is an antiferromagnet in 82 of 96, made strong magnets' net moments 14% too large on average, and gave moments to 13 of 22 that have no magnetic order. Its competing phases and elements may have used any of our builds. Put on one zero, their energies agreed within 0.13 meV per atom in nine of ten, but about one magnetic run in fifty ended in another state."}, "notes": ["The moments are spins alone, and a site's is that within a sphere whose radius is about 0.4 of its atom's shortest bond.", "A label such as Y1 counts that element's sites, in the structure's order.", "The values with spin–orbit coupling rest on a further run, with no atom moved and the spins started along c. All the others leave it out.", "r²SCAN puts the magnetic metals Cr, Fe and Co too low in energy beside many of their compounds, so one that has been made can seem unstable, most of all where that element is among its competing phases.", "Plain r²SCAN's moments in the antiferromagnetic metals that we tested were about right where the measured ones are large, but 1 to 2 μB too high where those are about 2 μB or less. Plain r²SCAN also gives moments, small or large, to many metals that have no magnetic order."], "caution": "Some of these results are doubtful; see the notes after them.", "structure": {"cell": {"a": 11.286, "b": 4.489, "c": 14.824, "beta": 110.08}, "sites": [["Y", "4i", 0.0294, 0, 0.3825], ["Y", "4i", 0.0931, 0, 0.919], ["Y", "4i", 0.2441, 0, 0.2286], ["Fe", "4i", 0.263, 0, 0.596], ["Sn", "4i", 0.3568, 0, 0.4518], ["Sn", "4i", 0.367, 0, 0.9253], ["Sn", "4i", 0.4636, 0, 0.7602]], "relaxed_in": "r²SCAN", "starting_structure": "a guess, made by putting other elements into a known structure and scaling its cell"}, "values": {"magnetic_order": "antiferromagnetic", "kind_of_order_is_decided_in_this_method": true, "net_moment_μB_per_formula_unit": 0.0, "site_moments_μB": {"Y1": [0.03, -0.03], "Fe": [2.76, -2.76]}, "with_spin_orbit": {"sizes_of_spin_moments_μB": {"Fe": 2.76}}, "without_it_on_the_same_k_points": {"sizes_of_spin_moments_μB": {"Fe": 2.76}}, "list_of_orders": [{"order": "the ground state's order (spins opposed in half of the Fe–Fe pairs at 3.65 Å, none at 5.70 Å, all at 6.90 Å and none at 11.26 Å)", "energy_meV_per_magnetic_atom": -25}, {"order": "spins opposed in half of the Fe–Fe pairs at 3.65 Å, none at 5.70 Å, none at 6.90 Å and all at 11.26 Å", "energy_meV_per_magnetic_atom": -25}, {"order": "spins opposed in half of the Fe–Fe pairs at 3.65 Å, none at 5.70 Å, all at 6.90 Å and all at 11.26 Å", "energy_meV_per_magnetic_atom": -21}, {"order": "spins opposed in half of the Fe–Fe pairs at 3.65 Å, all at 5.70 Å, none at 6.90 Å and none at 11.26 Å", "energy_meV_per_magnetic_atom": -14.3}, {"order": "spins opposed in all of the Fe–Fe pairs at 3.65 Å, all at 5.70 Å, all at 6.90 Å and all at 11.26 Å", "energy_meV_per_magnetic_atom": -13.9}, {"order": "parallel spins", "energy_meV_per_magnetic_atom": 0}]}, "ground_state": {"method": "r²SCAN", "program": "dft", "energy_above_hull_meV_per_atom": 83}, "notes_on_the_results": {"notes": ["By their coarse meshes of k-points, the list's energies can be several meV off.", "Spins are opposed in half of the Fe–Fe pairs at 3.56 Å and in all at 4.49 Å. The spins form (1 1 −1) layers 1.4 to 2.7 Å apart, two up and two down.", "This is the lowest state found from 15 collinear starts. The list's distances and energies, per Fe, are from rougher runs with fewer k-points, on the structure relaxed from parallel spins. With the two compared states relaxed and with the full k-points, this state lies 41 meV per Fe below parallel spins. The list leaves out further states, from −12.0 up.", "By our own fit to the orders' energies, the couplings compete. So a non-collinear order, which this search leaves out, is likely to be lower.", "In its magnetic order, a distortion shifts atoms by up to 0.04 Å, which is averaged out in the structure that is given."]}}